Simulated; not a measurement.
{"formula": "RhRuO4", "space_group": "I4_1md", "property": "orbital make-up of the electronic states", "method": {"name": "r²SCAN, with Löwdin's projections of the states", "program": "our DFT code", "known_error": "In our tests on 61 crystals, our DFT code and VASP agreed within 0.05 eV on a centre and 1 point on a share nine times in ten, but another choice of orbitals often changes a share by 10 to 60% of itself, and typically moves a centre by 0.1 eV, or by 0.3 for an early metal's d and 0.7 for a metal's p."}, "notes": ["Our DFT code projects the states on free atoms' orbitals, made orthogonal by Löwdin's method, and our own script averages over energy, so counts and shares are approximate.", "A shell's centre is the mean energy of the middle 80% of its filled states, over all its element's atoms, and its marks are the means around their 10% and 90% points. Its count includes its share of the bonds, so a formally empty shell has one too.", "What a shell has below the lowest energy that is counted, as in the 2s bands of N, O and F, is left out, so its count can be short.", "Energies are from the Fermi level, and states are counted down to −12 eV. A shell may have gaps between its marks, so its centre is a mean and needn't be a level. Weight in a distant band can pull a mark far out, and the centre too.", "Densities of states are of both spins, and are converged to about 5%, except beside narrow peaks and in dips. Those at the Fermi level are averaged over about 0.1 eV, so beside a steep edge they take in its tail.", "The rest of the states lies in shells that aren't named, such as most elements' outer s, or in no orbital, as between the atoms. Most metals' empty p shells aren't projected on, so their neighbours' counts and shares take in part of that weight.", "The remaining notes are on the crystal's structure and ground state.", "Without a U, r²SCAN can turn an insulating oxide or halide with moments into a metal.", "r²SCAN can give a metal moments that are too large, or that the real one lacks, and can choose the wrong order."], "caution": "The crystal's structure or ground state is in some doubt; see the notes after the results.", "structure": {"cell": {"a": 6.355, "c": 6.189}, "sites": [["Rh", "4a", 0, 0, 0], ["Ru", "4a", 0, 0, 0.4993], ["O", "8b", 0, 0.192, 0.2526], ["O", "8b", 0, 0.195, 0.7466]], "relaxed_in": "r²SCAN", "starting_structure": "a calculated one from the Alexandria database"}, "values": {"filled_shells": {"Rh 4d": {"electrons_per_atom": 7.0, "centre_eV": -3.4, "lower_mark_eV": -7.3, "upper_mark_eV": -0.9}, "Ru 4d": {"electrons_per_atom": 5.9, "centre_eV": -3.5, "lower_mark_eV": -7.5, "upper_mark_eV": -0.5}, "O 2p": {"electrons_per_atom": 4.8, "centre_eV": -4.77, "lower_mark_eV": -7.4, "upper_mark_eV": -1.6}}, "states_at_the_fermi_level_per_eV_per_atom": 0.41, "mean_states_per_eV_per_atom_in_ranges_from_the_fermi_level": {"−1.5 to 0 eV": 0.7, "−0.3 to 0 eV": 0.46, "0 to 0.3 eV": 0.47, "0 to 1.5 eV": 0.35}, "shares_at_the_fermi_level_percent": {"O 2p": 41, "Ru 4d": 32, "Rh 4d": 25, "the rest": 2}, "states_at_the_fermi_level_per_eV_per_atom_of_its_element": {"Rh 4d": 0.62, "Ru 4d": 0.78, "O 2p": 0.26}}, "ground_state": {"method": "r²SCAN", "program": "our DFT code", "energy_above_hull_meV_per_atom": 7, "magnetic_order": "antiferromagnetic"}, "notes_on_the_results": {"notes": ["Within 1.5 eV of the Fermi level the density of states, per eV and atom and averaged over about 0.1 eV, is highest (0.99) at −1.15 eV. It stays above half of that from −2.08 to −0.23 eV, which reaches beyond those 1.5 eV. Within 1.5 eV of the Fermi level it is lowest (0.12) at +1.35 eV.", "The remaining notes are on the crystal's structure and ground state.", "The crystal lies 7 meV per atom above another structure of this formula, one from OQMD in space group Cmmm.", "The ground state leaves out spin–orbit coupling, which is strong on Ru, and can change or remove the moments, and with them the order and any gap."]}, "run_times": {"this_property": ["Our DFT code, r²SCAN single point with density of states (12 atoms, 8×8×8 k-mesh, 15×15×15 k-mesh for the density of states, spin-polarised): 1.8 min on 16 vCPUs (AMD EPYC)."]}}